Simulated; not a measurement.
{"formula": "V2Ni9Sb", "space_group": "P4/mmm", "property": "relaxed structure and formation energy", "method": {"name": "r²SCAN", "program": "dft", "known_error": "On magnetic metals in our tests, it missed measured formation enthalpies by 0.08 eV per atom and volumes by 2% on average. Its competing phases and elements may have used any of our builds. Put on one zero, their energies agreed within 0.13 meV per atom in nine of ten, but about one magnetic run in fifty ended in another state."}, "notes": ["A learned potential took the relaxation's first steps, and DFT finished it. No distortion of lower symmetry was looked for, except any that an order of spins or orbitals brings, so the crystal may be unstable against one.", "The values with spin–orbit coupling rest on a further run, with no atom moved and the spins started along c. All the others leave it out.", "The hull is built from a list of measured and predicted phases of these elements, in the same method. Most of those were relaxed by a learned potential and then loosely by DFT, which in a few left the potential's cell as it was.", "In our tests the cohesive energies of 22 transition metals missed by 0.4 eV per atom on average, and a compound carries its elements' errors in proportion.", "The states at the Fermi level are averaged over about 0.1 eV.", "A label such as Ni1 counts that element's sites, in the structure's order.", "The formation energy is relative to bcc V, ferromagnetic fcc Ni and rhombohedral Sb.", "Our list of phases has no other structure of this formula, so none was compared."], "caution": "Some of these results are doubtful; see the notes after them.", "values": {"formation_energy_eV_per_atom": -0.143, "energy_above_hull_meV_per_atom": 49, "cohesive_energy_eV_per_atom": 4.62, "band_gap_eV": 0.0, "states_at_fermi_level_per_eV_per_atom": 0.82, "unenhanced_sommerfeld_coefficient_mJ_per_K2_per_mol_of_atoms": 1.93, "density_g_per_cm3": 9.05, "volume_Å3_per_atom": 11.49, "magnetic_order": "antiferromagnetic", "kind_of_order_is_decided_in_this_method": true, "net_moment_μB_per_formula_unit": 0.0, "formation_energy_with_spin_orbit_eV_per_atom": -0.142, "band_gap_with_spin_orbit_eV": 0.0, "states_at_fermi_level_with_spin_orbit_per_eV_per_atom": 0.81, "dimensions_of_bonding": 3, "is_polar": false, "nearest_neighbours_Å": {"V–Ni": 2.44, "Ni–Ni": 2.47, "Ni–Sb": 2.53}, "neighbours": {"V": "12 Ni (4 at 2.44, 4 at 2.51 and 4 at 2.53 Å) [cuboctahedron]", "Ni1": "4 Sb at 2.53 Å and 8 Ni at 2.66 Å [cuboctahedron]", "Ni2": "8 Ni (4 at 2.47 and 4 at 2.53 Å) and 4 V at 2.51 Å [cuboctahedron]", "Ni3": "8 Ni at 2.47 Å and 4 V at 2.53 Å [cuboctahedron]", "Ni4": "2 V at 2.44 Å, 8 Ni (2 at 2.47, 4 at 2.53 and 2 at 2.66 Å) and 2 Sb at 2.66 Å [cuboctahedron]", "Sb": "12 Ni (4 at 2.53 and 8 at 2.66 Å) [cuboctahedron]"}, "shortest_distances_of_other_pairs_Å": {"V–V": 3.52, "Sb–Sb": 3.58, "V–Sb": 3.62}, "lowest_mixture_of_other_formulas": [{"formula": "VNi3", "space_group": "I4/mmm", "share_of_atoms": 0.667, "formation_energy_eV_per_atom": -0.223, "structure_is_from": "the Materials Project"}, {"formula": "NiSb", "space_group": "P6_3/mmc", "share_of_atoms": 0.167, "formation_energy_eV_per_atom": -0.255, "structure_is_from": "the Materials Project"}, {"formula": "Ni", "share_of_atoms": 0.167}], "energy_above_that_mixture_meV_per_atom": 49}, "structure": {"cell": {"a": 3.583, "c": 10.747}, "sites": [["V", "2g", 0, 0, 0.3364], ["Ni", "1c", 0.5, 0.5, 0], ["Ni", "2e", 0, 0.5, 0.5], ["Ni", "2h", 0.5, 0.5, 0.3411], ["Ni", "4i", 0, 0.5, 0.1824], ["Sb", "1a", 0, 0, 0]], "relaxed_in": "r²SCAN", "before_relaxation": {"source": "a calculated one from the Alexandria database", "space_group": "P4/mmm", "cell": {"a": 3.62, "c": 10.868}, "sites": [["V", "2g", 0, 0, 0.3358], ["Ni", "1c", 0.5, 0.5, 0], ["Ni", "2e", 0, 0.5, 0.5], ["Ni", "2h", 0.5, 0.5, 0.3417], ["Ni", "4i", 0, 0.5, 0.1835], ["Sb", "1a", 0, 0, 0]]}}, "notes_on_the_results": {"notes": ["DFT often gives a metal weak moments that the real one lacks, so this one's may not be real."]}, "run_times": {"relaxation_and_ground_state": ["The learned potential PET-OMat, first guess at the structure, which DFT may not use (12 atoms): 9 s on 4 vCPUs (AMD EPYC).", "r²SCAN single point, 8 runs (12 atoms): from 10 s (100 k-points, spin-polarised) to 35 s (324 k-points, spin-polarised, light settings) on 4 vCPUs (AMD EPYC), summing to 3.0 min.", "r²SCAN single point, 8 runs (spin-polarised): from 13 s (12 atoms, 600 k-points) to 32 s (24 atoms, 300 k-points) on 16 vCPUs, summing to 3.2 min.", "r²SCAN relaxation, 2 runs (12 atoms, 288 k-points, 5 steps): 10 s and 23 s (spin-polarised) on 16 vCPUs (AMD EPYC).", "r²SCAN single point, 4 runs (24 atoms, spin-polarised, light settings): from 2.4 min (200 k-points) to 4.3 min (192 k-points) on 16 vCPUs (AMD EPYC), summing to 15 min.", "r²SCAN relaxation, 2 runs (24 atoms, 144 k-points, spin-polarised, 6 steps): 6.5 to 12 min each on 16 vCPUs.", "r²SCAN single point with band energies (24 atoms, 300 k-points, bands at 102 k-points, spin-polarised): 60 s on 16 vCPUs (AMD EPYC).", "r²SCAN single point with density of states (24 atoms, 64 k-points, 512-point k-mesh for the density of states, spin-polarised): 27 s on 16 vCPUs (AMD EPYC).", "r²SCAN+SOC single point with density of states (24 atoms, 64 k-points, 512-point k-mesh for the density of states): 2.0 min on 16 vCPUs (AMD EPYC).", "Together these used 11 vCPU-hours."]}}